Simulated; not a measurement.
{"series": "Ta adatoms on monolayer WSe₂, under strain", "what_changes": "the biaxial strain", "about": "These values are gathered from the members' own records, and the series may have further members that aren't given here. A pair of members is compared in the methods that have both. The methods disagree on it if two put it in opposite orders, each by more than any stated margin, and it's otherwise too close to tell if one is within that margin. Signs are counted likewise. A percentage is null where the mean size is within the margin. Agreement between methods doesn't show that they're right.", "quantities": [{"quantity": "adsorption energy, in eV", "methods_and_checks": ["Plane-wave PAW in the DFT code. Sites and paths were searched on a learned potential that was corrected to each member's first method, and were converged in every semilocal one, while any hybrid's values are single points. An adsorption energy is from the clean slab and the free atom, and is negative where the atom binds. Against 26 measured adsorption energies of metal atoms, nearly all on metals, r²SCAN+rVV10's median error is 26% (0.53 eV; always guessing the measured median gives 15%), and it binds too strongly in 21. That misses our mark of 10%."], "members": [{"member": "no strain", "note": "Its own record lists a doubt, and the adatom is only metastable on the surface. A rearranged structure has an adsorption energy of -5.03 eV in r²SCAN+rVV10.", "r²SCAN+rVV10": -1.984, "HSE06+D3(BJ)": -1.98}, {"member": "1.5% of biaxial tension", "note": "Its own record lists a doubt, and the adatom is only metastable on the surface. A rearranged structure has an adsorption energy of -4.21 eV in r²SCAN+rVV10.", "r²SCAN+rVV10": -2.061, "HSE06+D3(BJ)": -2.051}, {"member": "3% of biaxial tension", "note": "Its own record lists a doubt, and the adatom is only metastable on the surface. A rearranged structure has an adsorption energy of -4.86 eV in r²SCAN+rVV10.", "r²SCAN+rVV10": -2.571, "rev-vdW-DF2": -2.692, "PBEsol": -3.084, "HSE06+D3(BJ)": -2.675}]}]}